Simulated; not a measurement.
{"formula": "Ca2CuRuO6", "space_group": "P2_1/c", "property": "effective masses", "method": {"name": "r²SCAN without spin–orbit coupling or phonons, as the bare bands' conductivity masses, averaged over each edge's carriers at 300 K", "program": "The DFT code and BoltzTraP2 26.3.1", "known_error": "We have no test on magnets or on bands as narrow as its electrons', whose masses depend strongly on the functional, and whose real carriers often hop as small polarons."}, "notes": ["A carrier's mass is the harmonic mean over directions.", "The distance to the next band is the least at one k-point, among the states within 0.1 eV of the edge.", "A density-of-states mass is that of one band with both spins which would hold as many carriers.", "The moments are held in their order, which a real crystal may have lost at 300 K. Another order, even of nearly the same energy, can halve or double a heavy mass.", "Coordinates of k are in the reciprocal axes of the conventional cell.", "The remaining notes are on the crystal's structure and ground state.", "r²SCAN binds monovalent Cu in oxides too weakly against divalent Cu and the metal, by about 0.1 eV for each Cu atom in our test against measurement. So it makes Cu₂O unstable against CuO and Cu, though the real one is stable.", "r²SCAN can choose the wrong magnetic order, or give one to a crystal that really has none."], "caution": "Some of these results are doubtful; see the notes after them.", "structure": {"cell": {"a": 5.322, "b": 5.499, "c": 9.24, "beta": 124.95}, "sites": [["Ca", "4e", 0.2343, 0.0587, 0.7486], ["Cu", "2a", 0, 0, 0], ["Ru", "2d", 0.5, 0, 0.5], ["O", "4e", 0.1582, 0.1977, 0.454], ["O", "4e", 0.2573, 0.7086, 0.451], ["O", "4e", 0.3454, 0.026, 0.2532]], "relaxed_in": "r²SCAN", "starting_structure": "a calculated one from the Alexandria database"}, "values": {"electron_mass_mₑ": 3.2, "electron_masses_by_direction_mₑ": {"at 5° from a": 2.2, "along b": 2.8, "at 5° from the normal to the ab plane": 7.6}, "electron_density_of_states_mass_mₑ": 2.4, "effective_density_of_conduction_states_at_300_K_per_cm3": 9.5e+19, "conduction_bottom_at": "Γ", "distance_to_the_next_conduction_band_of_its_spin_eV": 0.0, "distance_to_the_conduction_bottom_of_the_other_spin_eV": 0.64, "hole_mass_mₑ": 2.2, "hole_masses_by_direction_mₑ": {"along b": 2.0, "at 9° from a": 2.2, "at 9° from the normal to the ab plane": 2.6}, "hole_density_of_states_mass_mₑ": 1.6, "effective_density_of_valence_states_at_300_K_per_cm3": 5.3e+19, "valence_top_at": "zone-boundary point k = (0.5, 0, 0)", "distance_to_the_next_valence_band_of_its_spin_eV": 0.09, "distance_to_the_valence_top_of_the_other_spin_eV": 0.49}, "ground_state": {"method": "r²SCAN", "program": "dft", "energy_above_hull_meV_per_atom": 31, "magnetic_order": "ferrimagnetic"}, "notes_on_the_results": {"notes": ["The gap of these bands, 0.21 eV, is well under HSE06's, 1.00, but HSE06 can overstate the gaps of such compounds, so either may be the nearer.", "The real crystal may be a metal, without these band edges.", "The remaining notes are on the crystal's structure and ground state.", "Without a U, the gap in r²SCAN of a compound with moments on an open d shell can be several times too narrow.", "The ground state leaves out spin–orbit coupling, which is strong on Ru, and can change or remove the moments, and with them the order and any gap."]}, "run_times": {"this_property": ["r²SCAN single point with band energies, 6 runs (20 atoms, 200 k-points, spin-polarised): from 24 s (bands at 43 k-points) to 55 s (bands at 320 k-points) on 16 vCPUs (AMD EPYC), summing to 3.9 min.", "BoltzTraP2, band interpolation and Boltzmann transport (20 atoms, 9 bands, 638 irreducible k-points): 40 s on 4 vCPUs (AMD EPYC).", "Together these used 64 vCPU-minutes."]}}